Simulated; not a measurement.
{"formula": "KNaCoBr4", "space_group": "P2_1/m", "property": "effective masses", "method": {"name": "r²SCAN+U+rVV10 without spin–orbit coupling or phonons, as the bare bands' conductivity masses, averaged over each edge's carriers at 300 K", "program": "The DFT code and BoltzTraP2 26.3.1"}, "notes": ["A carrier's mass is the harmonic mean over directions.", "The distance to the next band is the least at one k-point, among the states within 0.1 eV of the edge.", "The masses are averaged over magnetic domains.", "The moments are held in their order, which a real crystal may have lost at 300 K. Another order, even of nearly the same energy, can halve or double a heavy mass.", "Values are capped at 50 mₑ. A heavier mass is only rough, and the interpolation's noise can make it far too light.", "These masses can depend strongly on the U, and with the same U two codes differed by a quarter in one of our tests. Real carriers in such a crystal may hop as small polarons, which are left out.", "The remaining notes are on the crystal's structure and ground state.", "In our tests on five chlorides and bromides, the gap in r²SCAN with a U was up to 1.5 eV too narrow.", "r²SCAN+U+rVV10 can choose the wrong magnetic order, or give one to a crystal that really has none."], "caution": "Some of these results are doubtful; see the notes after them.", "values": {"electron_mass_mₑ": 40, "electron_masses_by_direction_mₑ": {"at 3° from c": 15, "along b": "over 50", "at 3° from the normal to the bc plane": "over 50"}, "electron_density_of_states_mass_mₑ": 15, "effective_density_of_conduction_states_at_300_K_per_cm3": 1.4e+21, "distance_to_the_next_conduction_band_of_its_spin_eV": 0.0, "hole_mass_mₑ": 6.5, "hole_masses_by_direction_mₑ": {"along b": 3.7, "at 8° from the normal to the bc plane": 6.6, "at 8° from c": 25}, "hole_density_of_states_mass_mₑ": 8.1, "effective_density_of_valence_states_at_300_K_per_cm3": 5.7e+20, "distance_to_the_next_valence_band_of_its_spin_eV": 0.0}, "structure": {"cell": {"a": 6.975, "b": 7.281, "c": 8.627, "beta": 107.21}, "sites": [["K", "2e", 0.2386, 0.25, 0.0564], ["Na", "2e", 0.228, 0.25, 0.5586], ["Co", "2e", 0.7716, 0.25, 0.6797], ["Br", "2e", 0.5527, 0.25, 0.4077], ["Br", "2e", 0.58, 0.25, 0.8704], ["Br", "4f", -0.0051, 0.4962, 0.2696]], "relaxed_in": "r²SCAN+U+rVV10 (U = 2.3 eV on Co)", "starting_structure": "a calculated one from the Alexandria database"}, "ground_state": {"method": "r²SCAN+U+rVV10", "program": "dft", "energy_above_hull_meV_per_atom": 28, "magnetic_order": "antiferromagnetic"}, "notes_on_the_results": {"notes": ["Electrons: 14.8 mₑ at 3° from c, 220 along b and 280 at 3° from the normal to the bc plane, with a harmonic mean of 39.7. Their density-of-states mass, with all bands and valleys, is 14.7 mₑ. At the edge's own wavevector, the next band of its spin lies 0.04 eV higher. Among the states within 0.1 eV of the edge, that vertical distance falls to zero.", "The magnetic cell is twice as large as the crystal's primitive cell. That folds the bands, so the next band can be the same one, brought from another wavevector."], "on_the_method": {"known_error": "We have no test on magnets or on bands as narrow as its electrons' and holes', whose masses depend strongly on the functional and the U, and whose real carriers often hop as small polarons."}}, "run_times": {"this_property": ["r²SCAN+U+rVV10 single point with band energies, 7 runs (28 atoms, 48 k-points, spin-polarised): from 29 s (bands at 31 k-points) to 4.4 min (bands at 160 k-points) on 16 vCPUs, summing to 21 min.", "BoltzTraP2, band interpolation and Boltzmann transport (28 atoms, 34 bands, 455 irreducible k-points): 10 s on 4 vCPUs (AMD EPYC).", "Together these used 5.5 vCPU-hours."]}}